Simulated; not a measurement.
{"formula": "InVO4", "space_group": "Cmcm", "property": "the gap, split-off energies, and Rashba and valley splittings of an insulator", "method": {"name": "a study of the band edges with spin–orbit coupling, starting from the crystal as relaxed in r²SCAN", "program": "dft", "settings": {"functional": "r2SCAN"}, "run_in": "r²SCAN with spin–orbit coupling", "as_run": ["The DFT code calculated the crystal again in r²SCAN with spin–orbit coupling, self-consistently and with no atom moved."], "in_general": "The DFT code finds the band edges self-consistently with spin–orbit coupling, on the ground state's structure. A Rashba or other linear coefficient is half the slope at which the spins' branches part, from where time reversal joins them. In r²SCAN, split-off energies lie typically 5% under the measurements in Carrier and Wei (arXiv:cond-mat/0403409). One giant Rashba splitting matches Sakano's photoemission (arXiv:1205.3005). The gaps are too narrow. The DFT code gives the levels and spins. Our own scripts take their differences and slopes, and take the crystal field out of a split-off energy by Hopfield's model."}, "notes": ["The DFT code calculated the crystal again in r²SCAN with spin–orbit coupling, self-consistently and with no atom moved.", "The crystal has an inversion, which with time reversal keeps every level twofold, so no band's spins are split."], "structure": {"cell": {"a": 5.745, "b": 8.523, "c": 6.645}, "sites": [["In", "4a", 0, 0, 0], ["V", "4c", 0, 0.3599, 0.25], ["O", "8f", 0, 0.248, 0.0458], ["O", "8g", 0.2431, 0.9752, 0.25]], "relaxed_in": "r²SCAN", "starting_structure": "a measured one from the Crystallography Open Database"}, "values": {"band_gap_with_spin–orbit_coupling_in_r²SCAN_in_eV": 3.6, "split-off_energy_of_the_valence_edge_in_r²SCAN_in_eV": null, "spin_splitting_at_the_valence_edge_in_r²SCAN_in_meV": 0, "linear_coefficient_of_the_valence_edge's_spin_splitting_in_r²SCAN_in_eV_Å": 0, "share_of_Rashba's_pattern_in_the_valence_edge's_spins_in_r²SCAN_in_%": 0, "share_of_the_valence_edge's_spins_on_one_axis_in_r²SCAN_in_%": null, "overall_share_of_the_valence_edge's_spins_on_one_axis_in_r²SCAN_in_%": null, "split-off_energy_of_the_conduction_edge_in_r²SCAN_in_eV": null, "spin_splitting_at_the_conduction_edge_in_r²SCAN_in_meV": 0, "linear_coefficient_of_the_conduction_edge's_spin_splitting_in_r²SCAN_in_eV_Å": 0, "share_of_Rashba's_pattern_in_the_conduction_edge's_spins_in_r²SCAN_in_%": 0, "share_of_the_conduction_edge's_spins_on_one_axis_in_r²SCAN_in_%": null, "overall_share_of_the_conduction_edge's_spins_on_one_axis_in_r²SCAN_in_%": null, "valley_splitting_of_the_valence_edge_in_r²SCAN_in_meV": 0}, "notes_on_the_results": {"notes": ["Band gap with the coupling: 3.60 eV, direct, at the zone-boundary point k = (0, 1, 0), against 3.60 eV without it. Here k is in the reciprocal axes of the conventional cell.", "Without the coupling, the valence edge at the zone-boundary point k = (0, 1, 0) has three levels within 146 meV. With it, the second pair of levels there lies 112 meV lower than the first, and the third 150 meV lower. The closest fit to one threefold level has a split-off energy of 27 meV. That doesn't count as a value, since unrelated levels can fit so small an energy by chance.", "Without the coupling, the conduction edge isn't a threefold level that lies clear of the other bands, so it gets no split-off energy."]}, "run_times": {"this_calculation": ["r²SCAN+SOC single point with band energies (12 atoms, 60 k-points, with a search for the band edges over many further k-points): 61 s on 16 vCPUs (Intel Xeon)."]}}